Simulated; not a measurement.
{"formula": "La6Fe9Al4As", "space_group": "I4/mcm", "property": "orbital make-up of the electronic states", "method": {"name": "r²SCAN, with Löwdin's projections of the states", "program": "our DFT code", "known_error": "In our tests on 61 crystals, our DFT code and VASP agreed within 0.05 eV on a centre and 1 point on a share nine times in ten, but another choice of orbitals often changes a share by 10 to 60% of itself, and typically moves a centre by 0.1 eV, or by 0.3 for an early metal's d and 0.7 for a metal's p."}, "notes": ["Our DFT code projects the states on free atoms' orbitals, made orthogonal by Löwdin's method, and our own script averages over energy, so counts and shares are approximate.", "A shell's centre is the mean energy of the middle 80% of its filled states, over all its element's atoms, and its marks are the means around their 10% and 90% points. Its count includes its share of the bonds, so a formally empty shell has one too.", "Energies are from the Fermi level, and states are counted down to −12 eV, or −17 for La 5d, Al 3p, As 4s and As 4p. A shell may have gaps between its marks, so its centre is a mean and needn't be a level. Weight in a distant band can pull a mark far out, and the centre too.", "Densities of states are of both spins, and are converged to about 5%, except beside narrow peaks and in dips. Those at the Fermi level are averaged over about 0.1 eV, so beside a steep edge they take in its tail.", "The rest of the states lies in shells that aren't named, such as most elements' outer s, or in no orbital, as between the atoms. Most metals' empty p shells aren't projected on, so their neighbours' counts and shares take in part of that weight.", "The d shell of La is wide enough to take in part of the neighbours' states, so its weight in the filled states and at the Fermi level can be too high.", "The f shell of La is empty in the free atom, so its count is mixed in from other states, and its weight in the filled states and at the Fermi level depends much on the projection.", "The remaining notes are on the crystal's structure and ground state.", "r²SCAN puts the magnetic metals Cr, Fe and Co too low in energy beside many of their compounds, so one that has been made can seem unstable, most of all where that element is among its competing phases.", "r²SCAN can give a metal moments that are too large, or that the real one lacks, and can choose the wrong order."], "caution": "The crystal's structure or ground state is in some doubt; see the notes after the results.", "structure": {"cell": {"a": 8.199, "c": 24.129}, "sites": [["La", "8f", 0, 0, 0.1087], ["La", "16l", 0.1712, 0.6712, 0.1916], ["Fe", "4d", 0, 0.5, 0], ["Fe", "16k", 0.07, 0.2097, 0], ["Fe", "16l", 0.1763, 0.6763, 0.0553], ["Al", "16l", 0.1177, 0.6177, 0.4068], ["As", "4a", 0, 0, 0.25]], "relaxed_in": "r²SCAN", "starting_structure": "a calculated one from the Materials Project"}, "values": {"filled_shells": {"La 5d": {"electrons_per_atom": 2.3, "centre_eV": -1.65, "lower_mark_eV": -4.6, "upper_mark_eV": -0.2}, "La 4f": {"electrons_per_atom": 0.1, "centre_eV": -1.26, "lower_mark_eV": -3.4, "upper_mark_eV": -0.1}, "Fe 3d": {"electrons_per_atom": 6.7, "centre_eV": -2.61, "lower_mark_eV": -4.5, "upper_mark_eV": -0.9}, "Al 3p": {"electrons_per_atom": 2.4, "centre_eV": -2.64, "lower_mark_eV": null, "upper_mark_eV": -0.7}, "As 4s": {"electrons_per_atom": 1.6, "centre_eV": -10.74, "lower_mark_eV": -10.8, "upper_mark_eV": -10.5}, "As 4p": {"electrons_per_atom": 3.8, "centre_eV": -2.88, "lower_mark_eV": -3.4, "upper_mark_eV": -1.8}}, "states_at_the_fermi_level_per_eV_per_atom": 0.8, "mean_states_per_eV_per_atom_in_ranges_from_the_fermi_level": {"−1.5 to 0 eV": 0.93, "−0.3 to 0 eV": 0.81, "0 to 0.3 eV": 0.88, "0 to 1.5 eV": 1.01}, "shares_at_the_fermi_level_percent": {"Fe 3d": 40, "La 5d": 35, "Al 3p": 8, "La 4f": 4, "As 4p": 1, "the rest": 11}, "states_at_the_fermi_level_per_eV_per_atom_of_its_element": {"La 5d": 0.94, "La 4f": 0.11, "Fe 3d": 0.72, "Al 3p": 0.33, "As 4s": 0.03, "As 4p": 0.11}}, "ground_state": {"method": "r²SCAN", "program": "our DFT code", "energy_above_hull_meV_per_atom": 53, "magnetic_order": "antiferromagnetic", "kind_of_order_is_decided_in_this_method": false}, "notes_on_the_results": {"notes": ["Part of Al 3p lies far down, among the s bands, which pull its lower mark down to −6.0 eV, so that isn't given as a value.", "Within 1.5 eV of the Fermi level the density of states, per eV and atom and averaged over about 0.1 eV, is highest (1.43) at −1.35 eV. Within 1.5 eV of the Fermi level it is lowest (0.67) at −0.40 eV.", "The remaining notes are on the crystal's structure and ground state.", "The magnetic order is undecided, since the lowest states are too close to rank with confidence."]}, "run_times": {"this_property": ["Our DFT code, r²SCAN single point with density of states (80 atoms, 75 k-points, 192-point k-mesh for the density of states, spin-polarised): 17 min on 16 vCPUs (Intel Xeon)."]}}